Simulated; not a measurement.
{"formula": "Nb2Mo8Mn", "space_group": "C2/m", "property": "relaxed structure and formation energy", "method": {"name": "r²SCAN", "program": "dft", "known_error": "On magnetic metals in our tests, it missed measured formation enthalpies by 0.08 eV per atom and volumes by 2% on average. Its competing phases and elements may have used any of our builds. Put on one zero, their energies agreed within 0.13 meV per atom in nine of ten, but about one magnetic run in fifty ended in another state."}, "notes": ["A learned potential took the relaxation's first steps, and DFT finished it. No distortion of lower symmetry was looked for, except any that an order of spins or orbitals brings, so the crystal may be unstable against one.", "The hull is built from a list of measured and predicted phases of these elements, in the same method. Most of those were relaxed by a learned potential and then loosely by DFT, which in a few left the potential's cell as it was.", "In our tests the cohesive energies of 22 transition metals missed by 0.4 eV per atom on average, and a compound carries its elements' errors in proportion.", "The states at the Fermi level are averaged over about 0.1 eV.", "A label such as Mo1 counts that element's sites, in the structure's order.", "The formation energy is relative to bcc Nb, bcc Mo and antiferromagnetic δ-Mn (lower in r²SCAN than its usual form).", "Our list of phases has no other structure of this formula, so none was compared.", "r²SCAN can give a metal moments that are too large, or that the real one lacks, and can choose the wrong order."], "caution": "Some of these results are doubtful; see the notes after them.", "structure": {"cell": {"a": 16.107, "b": 3.175, "c": 7.057, "beta": 105.44}, "sites": [["Nb", "4i", 0.2747, 0, 0.3603], ["Mo", "4i", 0.0878, 0, 0.4449], ["Mo", "4i", 0.178, 0, 0.9097], ["Mo", "4i", 0.3651, 0, 0.8237], ["Mo", "4i", 0.4559, 0, 0.275], ["Mn", "2a", 0, 0, 0]], "relaxed_in": "r²SCAN", "before_relaxation": {"source": "a calculated one from the Alexandria database", "space_group": "C2/m", "cell": {"a": 16.171, "b": 3.181, "c": 7.074, "beta": 105.4}, "sites": [["Nb", "4i", 0.2746, 0, 0.3607], ["Mo", "4i", 0.0878, 0, 0.4461], ["Mo", "4i", 0.1783, 0, 0.9099], ["Mo", "4i", 0.3672, 0, 0.8256], ["Mo", "4i", 0.4564, 0, 0.2717], ["Mn", "2a", 0, 0, 0]]}}, "values": {"formation_energy_eV_per_atom": 0.0, "energy_above_hull_meV_per_atom": 66, "cohesive_energy_eV_per_atom": 5.56, "band_gap_eV": 0.0, "states_at_fermi_level_per_eV_per_atom": 0.66, "unenhanced_sommerfeld_coefficient_mJ_per_K2_per_mol_of_atoms": 1.56, "density_g_per_cm3": 9.63, "volume_Å3_per_atom": 15.81, "magnetic_order": "antiferromagnetic", "kind_of_order_is_decided_in_this_method": false, "net_moment_μB_per_formula_unit": 0.0, "dimensions_of_bonding": 3, "is_polar": false, "nearest_neighbours_Å": {"Mo–Mo": 2.67, "Mo–Mn": 2.71, "Nb–Mo": 2.74}, "neighbours": {"Nb": "10 Mo (6 at 2.74 to 2.78 and 4 at 3.13 to 3.22 Å) and 4 Nb (2 at 2.81 and 2 at 3.17 Å)", "Mo1": "10 Mo (6 at 2.67 to 2.77 and 4 at 3.13 to 3.21 Å), 3 Nb (2 at 2.77 and 1 at 3.22 Å) and 1 Mn at 3.08 Å", "Mo2": "10 Mo (6 at 2.69 to 2.82 and 4 at 3.17 to 3.23 Å), 3 Nb (2 at 2.74 and 1 at 3.15 Å) and 1 Mn at 3.10 Å", "Mo3": "9 Mo (4 at 2.69 to 2.73 and 5 at 3.13 to 3.23 Å), 2 Mn at 2.71 Å and 3 Nb (2 at 2.78 and 1 at 3.21 Å)", "Mo4": "11 Mo (6 at 2.67 to 2.77 and 5 at 3.12 to 3.17 Å), 2 Mn at 2.74 Å and 1 Nb at 3.13 Å", "Mn": "12 Mo (8 at 2.71 to 2.74 and 4 at 3.08 to 3.10 Å) and 2 Mn at 3.17 Å"}, "lowest_mixture_of_other_formulas": [{"formula": "NbMo3", "space_group": "Fm-3m", "share_of_atoms": 0.545, "formation_energy_eV_per_atom": -0.089, "structure_is_from": "OQMD"}, {"formula": "NbMo7", "space_group": "P4/mmm", "share_of_atoms": 0.364, "formation_energy_eV_per_atom": -0.048, "structure_is_from": "OQMD"}, {"formula": "Mn", "share_of_atoms": 0.091}], "energy_above_that_mixture_meV_per_atom": 66}, "notes_on_the_results": {"notes": ["The magnetic order is undecided, since the lowest states are too close to rank with confidence."]}, "run_times": {"relaxation_and_ground_state": ["The learned potential PET-OMat, first guess at the structure, which DFT may not use (11 atoms): 9 s on 4 vCPUs (AMD EPYC).", "r²SCAN single point (11 atoms, 60 k-points, spin-polarised): 11 s on 4 vCPUs (AMD EPYC).", "r²SCAN single point, 12 runs (spin-polarised): from 9 s (11 atoms, 192 k-points, light settings) to 82 s (44 atoms, 60 k-points, light settings) on 16 vCPUs, summing to 5.9 min.", "r²SCAN relaxation, 3 runs (spin-polarised): from 30 s (22 atoms, 120 k-points, 5 steps) to 75 s (22 atoms, 280 k-points, 5 steps) on 16 vCPUs, summing to 2.3 min.", "r²SCAN single point with band energies (22 atoms, 280 k-points, bands at 206 k-points, spin-polarised): 1.8 min on 16 vCPUs (AMD EPYC).", "Together these used 2.7 vCPU-hours."]}}